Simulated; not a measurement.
{"step": "CHOH* → COH* + H*", "face": "ZrSi₂(021)", "about": "Part of a network of reactions for the thermal atomic layer deposition of ZrSi2 on itself. The slab was cut from the crystal at rev-vdW-DF2's lattice (a = 3.698, b = 14.789, c = 3.674 Å), and is 8.9 Å thick, with its lowest 56% of atoms held and Si outermost. In rev-vdW-DF2 it had the lowest surface energy, by only 2.8%, of 36 endings of 9 low-index faces that aren't polar, each in its smallest cell, at chemical potentials midway between those of the film's equilibria with its two neighbouring solids. In rev-vdW-DF2's tests of this slab with Cl, CO and an adatom, a finer k-mesh than the energies' moved an energy of adsorption by up to 0.02 eV (1.3%), a wider cell (where the site was the same) by 0.03 eV (2.3%), and more held layers by 0.10 eV (7.1%), where the percentages are of those energies' mean size. By rev-vdW-DF2's static energies this ending would take up more Si even at the film's Si-poor limit, so a lone fragment here binds to a face that would probably be partly covered.", "method": "Plane-wave PAW DFT in our DFT code. rev-vdW-DF2 made the structures and vibrations, from starts that learned potentials proposed, and r²SCAN+rVV10, optB88-vdW and RPBE are single points on those structures. optB88-vdW is close kin to rev-vdW-DF2, so their agreement shows little, and RPBE has no dispersion, so it binds large fragments too weakly. A star marks what is adsorbed. Each fragment is alone in its cell on a clean face, where a film that grows is crowded and rough. Energies are electronic, with no zero-point energy unless they say so. The slab is Zr18Si36, with its lowest 30 atoms held, in a cell of 0.92 nm² by 25 Å, with a dipole correction. Its k-mesh is 2×2 shifted for structures and 3×3 for energies, which are extrapolated from a Gaussian smearing of 0.2 eV. Each energy had a search for lower electronic states. rev-vdW-DF2's also tested for a magnet, and the other methods have spin only where it found one. Wavenumbers are with the slab held still, so by the reduced mass the stretch of a bond to one of its atoms is too low, by up to about half where that atom is much the lighter. Reactants and products are each at their lowest found, and apart, from runs that aren't among those timed here. Atoms count as bonded within 1.22 times the sum of their covalent radii plus 0.1 Å, and hollows of different stacking aren't told apart.", "search": "The learned potential PET-MAD began 18 scans and 40 guesses with the bonds half made, and refined the lowest, which it also tried at 24 other places. Another learned potential climbed from 32 copies of the lowest tops. DFT tried 2 of the lowest paths, and a lower one may exist. Moves between sites and conformers are taken to be faster than the step. One calculator jumped between all these structures, which is the likely cause of any warning on its trajectory's energy.", "known_errors": ["Against 15 barriers of small molecules on Ru, Rh, Ir and NiAl, derived from measurements (three are those of functionals that match molecular beams, one of them RPBE), the mean absolute error was 0.41 eV (46% of the mean size) in rev-vdW-DF2, 0.50 (55%) in r²SCAN+rVV10, 0.35 (39%) in optB88-vdW and 0.16 (18%) in RPBE. On average rev-vdW-DF2 put the 7 from the gas 0.56 eV (77%) too low, the 5 splittings on the surface 0.29 eV (31%) too low and the 3 recombinations 0.28 eV (22%) too high. In rev-vdW-DF2, 29 differences between them of over 0.2 eV (0.87 on average) were 58% off, and 86% had the right sign. So rev-vdW-DF2 missed our pass mark (0.2 eV and 25%, with differences under 50% off and 85% right in sign). RPBE met it. Trends between faces are barely tested. No measured case had a halogen, a precursor or a large ligand, or was on Mo or a silicide.", "A random 162 steps were searched again on PET-MAD alone, about three times as hard and from another seed. In rev-vdW-DF2 its top was over 0.1 eV lower (about 14% of a typical barrier) in 24, and that much higher in 11. Only 10 of the lower ones were converged saddles that lead to the products, and those were at most 0.5 eV lower.", "As a test of the program alone, VASP made r²SCAN+rVV10 single points on the same structures for 1099 steps of smaller fragments without spin. Its barriers differed from our DFT code's by a mean 0.004 eV (0.6% of their mean size), and by at most 0.03."], "outcome": "The top is a saddle that was converged on DFT's forces, with a negative curvature along its mode. DFT relaxations from its two sides gave the structures before and after it. Those could stop at 0.05 eV/Å, so either may be a shelf and no true minimum.", "top_above_the_reactants_eV": {"rev-vdW-DF2": 0.94, "r²SCAN+rVV10": 1.09, "optB88-vdW": 0.99, "RPBE": 1.04, "range": "0.15 eV, 15% of their mean size (0.15 eV without RPBE)"}, "reaction_energy_eV": {"rev-vdW-DF2": 0.08, "r²SCAN+rVV10": 0.04, "optB88-vdW": 0.11, "RPBE": 0.01, "range": "0.10 eV, of values near zero (0.07 eV without RPBE)", "signs": "too near zero to tell"}, "rates": {"about": "By transition-state theory, at kT/h over the highest in free energy of the top and the two sides, with no tunnelling, diffusion or count of equivalent paths. Where two fragments meet, a constant is per site, and is to be multiplied by both coverages. The adsorbate's atoms vibrate harmonically on a rigid slab, with imaginary modes and those under 50 cm⁻¹ raised to that, which understates the entropy of what is loosely bound.", "°C": [200, 300, 400], "forward": {"rev-vdW-DF2_zero_point_change_to_the_top_eV": -0.17, "rev-vdW-DF2_prefactor_over_the_top_at_300_°C_per_s": "7.1e+12", "log10_rate_constant_per_s": {"rev-vdW-DF2": [4.6, 6.1, 7.2], "r²SCAN+rVV10": [3.0, 4.8, 6.1], "optB88-vdW": [4.1, 5.6, 6.8], "RPBE": [3.6, 5.2, 6.4], "range": [1.6, 1.3, 1.1], "range_without_RPBE": [1.6, 1.3, 1.1]}}, "backward": {"rev-vdW-DF2_zero_point_change_to_the_top_eV": -0.04, "rev-vdW-DF2_prefactor_over_the_top_at_300_°C_per_s": "2.3e+12", "log10_rate_constant_per_s": {"rev-vdW-DF2": [3.6, 5.2, 6.2], "r²SCAN+rVV10": [1.6, 3.5, 4.8], "optB88-vdW": [3.3, 4.9, 6.0], "RPBE": [1.8, 3.7, 5.0], "range": [2.0, 1.7, 1.4], "range_without_RPBE": [2.0, 1.7, 1.4]}}}, "in_rev-vdW-DF2": {"apart": {"CHOH*": "C to 1 Si and 1 Zr; O to 1 Zr", "COH*": "C to 2 Si and 2 Zr", "H*": "H to 1 Si and 1 Zr"}, "along_the_path": {"before": {"eV_against_the_top_on_the_structures_mesh": -0.86, "parting_C1–H2_Å": 1.1, "bonded": "C to 1 Si and 1 Zr; O to 1 Zr"}, "top": {"eV_against_the_top_on_the_structures_mesh": 0.0, "parting_C1–H2_Å": 1.6, "bonded": "C to 1 Si and 2 Zr; H to 1 Zr; O to 1 Zr"}, "after": {"eV_against_the_top_on_the_structures_mesh": -0.53, "parting_C1–H2_Å": 2.65, "bonded": "C to 1 Si and 2 Zr; H to 1 Si and 1 Zr; O to 1 Zr"}}, "at_the_top": {"bonds_to_the_slab_Å": {"C1–Si(s)": [1.88], "C1–Zr(s)": [2.26, 2.38], "H2–Zr(s)": [1.98], "O3–Zr(s)": [2.53]}, "own_bonds_Å": {"C1–O3": 1.4, "O3–H4": 1.0}, "bader_charge_e": -1.39, "bader_charges_e": {"C1": -0.7, "H2": -0.16, "O3": -1.07, "H4": 0.53}, "work_function_eV": {"clean": 4.95, "with_it": 4.83}, "d_band_centre_of_the_bonded_atoms_when_clean_eV": 1.31, "largest_move_of_a_slab_atom_Å": 0.26, "wavenumbers_cm-1": "1148i 161 213 331 384 465 536 731 1037 1242 1521 3128", "structure_Å": "C1 0.00 0.00 0.46; H2 1.59 0.15 0.47; O3 -0.15 -1.07 1.34; H4 0.66 -1.66 1.30; Zr(s) 1.08 1.27 -1.07; Zr(s) -0.91 -1.64 -1.01; Si(s) -1.55 1.02 0.13"}}, "run_times": ["a search for a fragment's poses with the learned potential PET-MAD (58 atoms): 137 s on 16 vCPUs (AMD EPYC).", "a search for a step's saddles with the learned potential PET-MAD (58 atoms): 685 s on 16 vCPUs (Intel Xeon).", "rev-vdW-DF2 search for a saddle and its ends in our DFT code, with the learned potential PET-MAD choosing the steps (58 atoms): 293 s on 16 vCPUs (AMD EPYC).", "rev-vdW-DF2 relaxation of a slab in our DFT code (54 atoms): 18 s on 16 vCPUs (AMD EPYC).", "rev-vdW-DF2 single point on a slab in our DFT code, with a search for lower electronic states, 3 runs (54 to 58 atoms): 11 to 183 s each on 16 vCPUs (AMD EPYC).", "r²SCAN+rVV10 single point on a slab in our DFT code, with a search for lower electronic states, 2 runs (54 to 58 atoms): 51 to 105 s each on 16 vCPUs (AMD EPYC, Intel Xeon).", "optB88-vdW single point on a slab in our DFT code, with a search for lower electronic states, 2 runs (54 to 58 atoms): 17 to 50 s each on 16 vCPUs (AMD EPYC, Intel Xeon).", "RPBE single point on a slab in our DFT code, with a search for lower electronic states, 2 runs (54 to 58 atoms): 16 to 61 s each on 16 vCPUs (AMD EPYC, Intel Xeon).", "searches for saddles and their ends with a learned potential, and not DFT (58 atoms): 18 s on one shared H100.", "rev-vdW-DF2 force constants of an adsorbate by finite differences in our DFT code (58 atoms): 189 s on 16 vCPUs (AMD EPYC)."]}